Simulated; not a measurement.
{"material": "amorphous Zn₇₁In₂₉ oxide", "nominal_atomic_percent": {"In": 13.52, "O": 53.38, "Zn": 33.1}, "how_its_cells_were_made": "The learned potential PET-MAD-S 1.6 cooled 6 melts of about 103 atoms (starting temperature 2900 to 3400 K) at 63 to 76 K/ps, with its pressure corrected to DFT's, to 45% of their starting temperature, and then to 300 K in a few ps. VASP, in r²SCAN+rVV10 without spin, then relaxed each glass's atoms and volume at 0 K. Springs kept the hot anions from pairing. So fast a quench leaves more disorder than a real glass has, and the composition may really crystallise or unmix.", "cell": "Number 6 of 6. One cell's values scatter about the glass's.", "atoms_in_the_cell": {"In": 14, "O": 55, "Zn": 34}, "structure": {"method": "A learned potential's quench, last relaxed in r²SCAN+rVV10 by our DFT code.", "cubic_cell_side_angstrom": 10.825, "positions_angstrom": {"In": [[2.07, 3.26, 8.03], [8.43, 6.53, 5.13], [2.13, 7.91, 4.19], [4.21, 9.67, 5.94], [8.01, 3.56, 2.82], [9.53, 10.8, 10.07], [2.96, 4.25, 2.46], [1.66, 1.18, 5.35], [7.5, 0.64, 1.75], [9.75, 8.27, 1.94], [4.47, 1.29, 3.26], [4.13, 8.78, 9.19], [9.79, 9.93, 4.7], [5.42, 3.79, 0.19]], "O": [[2.52, 7.65, 10.18], [8.03, 2.7, 6.21], [1.02, 3.73, 1.74], [2.91, 1.52, 7.14], [3.93, 3.75, 9.29], [6.75, 4.02, 9.1], [0.29, 0.84, 3.7], [9.93, 3.71, 3.74], [9.3, 6.63, 3.25], [3.98, 7.63, 5.42], [6.74, 2.0, 3.33], [4.13, 2.64, 1.54], [3.03, 0.13, 1.86], [2.92, 2.52, 4.15], [5.15, 3.54, 6.47], [4.1, 0.08, 9.91], [7.16, 4.76, 1.29], [10.07, 5.28, 6.07], [5.75, 10.47, 2.59], [6.65, 7.59, 4.1], [8.62, 9.92, 2.86], [0.43, 8.86, 3.39], [7.31, 4.98, 4.14], [0.43, 2.49, 6.69], [4.4, 6.52, 8.31], [1.35, 4.79, 9.33], [1.63, 5.8, 3.6], [1.79, 1.97, 9.87], [5.14, 0.67, 5.29], [2.47, 4.75, 6.5], [9.26, 4.78, 9.87], [8.86, 10.29, 8.13], [0.23, 10.59, 6.2], [0.67, 10.37, 8.91], [7.88, 7.54, 1.14], [10.56, 6.47, 0.93], [2.65, 10.16, 4.62], [3.87, 5.29, 0.74], [6.67, 2.08, 0.23], [6.3, 1.1, 8.04], [7.51, 10.37, 10.73], [2.95, 9.48, 7.64], [9.1, 2.15, 1.46], [10.59, 9.61, 0.56], [1.43, 7.48, 6.22], [3.66, 7.95, 2.68], [4.43, 4.97, 3.73], [7.78, 10.41, 5.37], [5.08, 8.39, 0.18], [5.65, 9.12, 7.48], [10.64, 7.61, 8.76], [7.22, 5.84, 6.81], [7.53, 7.42, 9.01], [9.31, 1.9, 9.17], [9.34, 8.14, 6.11]], "Zn": [[10.65, 6.79, 7.04], [0.94, 8.75, 10.11], [3.11, 5.61, 9.72], [6.16, 7.28, 7.5], [4.89, 6.79, 3.91], [4.81, 1.69, 7.0], [6.91, 9.45, 3.83], [10.75, 2.32, 2.6], [10.76, 5.4, 2.63], [9.8, 3.35, 5.69], [8.61, 5.92, 0.44], [0.04, 6.05, 9.91], [8.48, 3.05, 10.6], [7.16, 10.34, 7.24], [7.96, 5.48, 8.61], [6.99, 8.48, 10.59], [1.03, 3.47, 10.73], [1.01, 5.18, 5.29], [1.06, 9.19, 7.24], [7.67, 2.48, 8.15], [3.1, 6.63, 6.86], [1.48, 10.42, 2.78], [10.32, 0.93, 7.62], [5.17, 4.59, 8.09], [2.44, 0.38, 8.73], [3.63, 7.16, 0.96], [3.76, 3.97, 5.22], [5.98, 0.66, 9.91], [7.06, 1.35, 5.13], [6.76, 4.18, 5.74], [8.92, 8.4, 8.07], [3.16, 1.37, 0.34], [4.37, 9.54, 1.64], [7.23, 6.41, 2.61]]}}, "density": {"method": "The volume that VASP's r²SCAN+rVV10 gave after the learned potential's quench.", "known_error": "It was 4% from the measured density (root mean square) in 45 oxide glasses and dense films.", "g_per_cm3": 6.17}, "thermal_conductivity": {"method": "Calculated by the harmonic theory of Allen and Feldman, in r²SCAN+rVV10 without spin, by our plane-wave PAW DFT code. That relaxed the cell's atoms again at its volume, to 0.003 eV/Å, and found its force constants by perturbation theory, at 500 eV and Γ. They were interpolated to 4×4×4 wavevectors, with the long-ranged forces of the Born charges. A mode's diffusivity sums its couplings to the others by the heat flux, and we gave that sum's delta function a Gaussian's standard deviation of 0.92 meV, which is four spacings of the lower half of the modes. The modes have Bose–Einstein statistics, and the structure is frozen at every temperature. Anharmonicity, the long free paths of sound waves, any electrons' heat and a film's interfaces are left out.", "known_error": "It usually reads low, and it failed its check on films. For about 55 bulk oxide glasses at room temperature, it gave a median 0.8 of the measured value, and 0.65 to 1.1 for eight in ten. About a quarter of those were measured as diffusivities, which we multiplied by our own heat capacities. For 19 oxide and nitride films the median was 0.8 too, but that range was 0.5 to 1.6, and it predicted the changes between one laboratory's films no better than assuming none. In–Zn and In–Ga–Zn oxides read 0.45 to 0.75, and no oxide of Hf or Zr could be checked. Other temperatures are nearly unchecked, and the cold values can be much lower still, as Si₃N₄'s was at 100 K.", "at_300_k_w_per_m_k": 0.797, "along_x_y_and_z_at_300_k_w_per_m_k": [0.75, 0.815, 0.826], "by_temperature_w_per_m_k": {"100 K": 0.468, "150 K": 0.604, "200 K": 0.695, "250 K": 0.756, "300 K": 0.797, "400 K": 0.846, "500 K": 0.871, "600 K": 0.886}}, "dielectric_response": {"method": "Perturbation theory in r²SCAN+rVV10 by our DFT code, on a shifted 2×2×2 mesh, with the ions' part from the harmonic modes at Γ. One soft mode can dominate that part in a cell.", "known_error": "These weren't themselves checked against measurements. In 356 oxide cells both constants were a median 2% above those of a method in VASP, whose static constant erred by about 25% against measured oxides. That one was 1.6 to 1.8 times too high for five of nine films with much La or Zr, and only 0.4 to 0.6 of the four highest measured constants, those of Nb₂O₅, SrTa₂O₆, LaLuO₃ and a bismuth borate.", "electronic_dielectric_constant": 4.51, "static_dielectric_constant": 13.0, "mean_born_charges_e": {"In": 3.25, "O": -2.12, "Zn": 2.09}}, "run_times": ["r²SCAN+rVV10 relaxation, perturbation theory with a field and Allen–Feldman sums in our DFT code (103 atoms): 708 s on 16 vCPUs (AMD EPYC)."]}